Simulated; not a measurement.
{"formula": "C10H13ClN3O3P", "space_group": "P-1", "property": "effective masses", "method": {"name": "r²SCAN+rVV10 without spin–orbit coupling or phonons, as the bare bands' conductivity masses, averaged over each edge's carriers at 300 K", "program": "The DFT code and BoltzTraP2 26.3.1"}, "notes": ["A carrier's mass is the harmonic mean over directions.", "The distance to the next band is the least at one k-point, among the states within 0.1 eV of the edge.", "A density-of-states mass gives the effective density of states at 300 K, and can lie under the conductivity mass where a band isn't parabolic.", "Values are capped at 50 mₑ. A heavier mass is only rough, and the interpolation's noise can make it far too light.", "Coordinates of k are in the reciprocal axes of the conventional cell.", "The remaining notes are on the crystal's structure and ground state.", "In a crystal of molecules, the gap in r²SCAN+rVV10 was typically 35 to 45% narrower than by G₀W₀ in our tests."], "caution": "Some of these results are doubtful; see the notes after them.", "structure": {"cell": {"a": 7.73, "b": 8.013, "c": 10.128, "alpha": 93.02, "beta": 98.45, "gamma": 95.45}, "sites": [["C", "2i", 0.0618, 0.2597, 0.5046], ["C", "2i", 0.1086, 0.8656, 0.1081], ["C", "2i", 0.152, 0.1751, 0.4015], ["C", "2i", 0.1667, 0.6499, 0.9706], ["C", "2i", 0.2403, 0.6595, 0.2054], ["C", "2i", 0.2425, 0.5705, 0.0803], ["C", "2i", 0.3235, 0.422, 0.1077], ["C", "2i", 0.367, 0.4266, 0.2448], ["C", "2i", 0.386, 0.1046, 0.8389], ["C", "2i", 0.4205, 0.0059, 0.7167], ["H", "2i", 0.0542, 0.9854, 0.1145], ["H", "2i", 0.0807, 0.7601, 0.524], ["H", "2i", 0.1011, 0.3949, 0.5134], ["H", "2i", 0.0957, 0.2109, 0.6026], ["H", "2i", 0.1144, 0.22, 0.3022], ["H", "2i", 0.1268, 0.0384, 0.3944], ["H", "2i", 0.2983, 0.959, 0.6513], ["H", "2i", 0.2921, 0.0325, 0.89], ["H", "2i", 0.3345, 0.6046, 0.4052], ["H", "2i", 0.3322, 0.2206, 0.8088], ["H", "2i", 0.3467, 0.3238, 0.0378], ["H", "2i", 0.5054, 0.0793, 0.6593], ["H", "2i", 0.5077, 0.1376, 0.9086], ["P", "2i", 0.4721, 0.2813, 0.3471], ["O", "2i", 0.3415, 0.2146, 0.4425], ["O", "2i", 0.361, 0.6503, 0.5683], ["O", "2i", 0.4896, 0.1383, 0.2389], ["N", "2i", 0.1008, 0.7944, 0.9832], ["N", "2i", 0.1753, 0.8058, 0.222], ["N", "2i", 0.3165, 0.5703, 0.3033], ["Cl", "2i", 0.1589, 0.5599, 0.8104]], "relaxed_in": "r²SCAN+rVV10", "starting_structure": "a measured one from the Crystallography Open Database"}, "values": {"electron_mass_mₑ": 9.1, "electron_masses_by_direction_mₑ": {"at 4° from [1−10]": 3.5, "at 10° from [110]": 28, "at 8° from the normal to the ab plane": "over 50"}, "electron_density_of_states_mass_mₑ": 8.9, "effective_density_of_conduction_states_at_300_K_per_cm3": 6.7e+20, "conduction_bottom_at": "zone-boundary point k = (−0.5, 0.5, 0.5)", "distance_to_the_next_conduction_band_eV": 0.04, "hole_mass_mₑ": 11, "hole_masses_by_direction_mₑ": {"at 4° from a": 4.2, "at 5° from the normal to the ab plane": 43, "normal to the ac plane": "over 50"}, "hole_density_of_states_mass_mₑ": 10, "effective_density_of_valence_states_at_300_K_per_cm3": 7.9e+20, "valence_top_at": "zone-boundary point k = (0.5, −0.5, 0)", "distance_to_the_next_valence_band_eV": 0.06}, "ground_state": {"method": "r²SCAN+rVV10", "program": "dft", "energy_above_hull_meV_per_atom": 268, "magnetic_order": "none"}, "notes_on_the_results": {"notes": ["Electrons, whose edge lies at the zone-boundary point k = (−0.5, 0.5, 0.5): 3.47 mₑ at 4° from [1−10], 27.7 at 10° from [110] and 150 at 8° from the normal to the ab plane, with a harmonic mean of 9.07. Their density-of-states mass, with all bands and valleys, is 8.94 mₑ. At the edge's own wavevector, the next band lies 0.26 eV higher. Among the states within 0.1 eV of the edge, that vertical distance falls to about 0.04 eV.", "Holes, whose edge lies at the zone-boundary point k = (0.5, −0.5, 0): 4.16 mₑ at 4° from a, 43.2 at 5° from the normal to the ab plane and 840 normal to the ac plane, with a harmonic mean of 11.3. Their density-of-states mass, with all bands and valleys, is 9.98 mₑ. At the edge's own wavevector, the next band lies 0.19 eV lower. Among the states within 0.1 eV of the edge, that vertical distance falls to about 0.06 eV.", "HSE06 puts the valence top at zone-boundary point k = (0.5, 0, 0), so the holes' masses may differ from these.", "The remaining notes are on the crystal's structure and ground state.", "Its volume ends 7% smaller than in the measured structure from which it began. The calculation leaves out thermal and zero-point expansion."], "on_the_method": {"known_error": "We have no test on crystals of molecules or on bands as narrow as its electrons' and holes', whose masses depend strongly on the functional, and whose real carriers often hop as small polarons."}}, "run_times": {"this_property": ["r²SCAN+rVV10 single point with band energies, 5 runs (62 atoms, 18 k-points): from 25 s (bands at 46 k-points) to 86 s (bands at 320 k-points) on 16 vCPUs (Intel Xeon), summing to 5.0 min.", "BoltzTraP2, band interpolation and Boltzmann transport (62 atoms, 4 bands, 373 irreducible k-points): 6 s on 4 vCPUs (AMD EPYC).", "Together these used 81 vCPU-minutes."]}}